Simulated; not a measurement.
{"formula": "SrMoSbO6", "space_group": "P-31c", "property": "Bader charges", "method": {"name": "r²SCAN+U (U = 2.7 eV on Mo), with Bader's analysis of the density", "program": "our DFT code", "known_error": "In our tests on over 100 crystals, our DFT code's and VASP's mean charges of an element differed by 0.01 e in the median, and by about 0.3 e at most, in perchlorates, where our DFT code's match a calculation with all the electrons."}, "notes": ["A Bader charge is not an oxidation state: in a salt it's usually smaller, and in an alloy it also counts how the atoms share the space.", "Our own script averages the atoms' charges, and gives any maximum of the density on a bond between two like atoms of a non-metal or metalloid to those atoms.", "The values leave out spin–orbit coupling.", "The remaining notes are on the crystal's structure and ground state.", "The gap in r²SCAN+U may be too narrow, but a U on Mo or W can also open a gap in a crystal that is really a metal.", "r²SCAN+U can choose the wrong magnetic order, or give one to a crystal that really has none.", "A U can give moments to a compound with one d electron that really has none, as it does the metal SrVO₃, and VO₂, whose ions really pair."], "structure": {"cell": {"a": 5.324, "c": 10.585}, "sites": [["Sr", "2b", 0, 0, 0], ["Mo", "2c", "1/3", "2/3", 0.25], ["Sb", "2d", "2/3", "1/3", 0.25], ["O", "12i", 0.0013, 0.3878, 0.1464]], "relaxed_in": "r²SCAN+U (U = 2.7 eV on Mo)", "starting_structure": "a calculated one from the Alexandria database"}, "values": {"mean_charges_e": {"Sr": 1.72, "Mo": 2.67, "Sb": 3.04, "O": -1.24}, "mean_basin_volumes_Å3": {"Sr": 18.1, "Mo": 9.5, "Sb": 9.1, "O": 15.5}}, "ground_state": {"method": "r²SCAN+U", "program": "our DFT code", "energy_above_hull_meV_per_atom": 89, "magnetic_order": "antiferromagnetic"}, "run_times": {"this_property": ["Our DFT code, r²SCAN+U single point with Bader charges (36 atoms, 96 k-points, spin-polarised): 71 s on 16 vCPUs (AMD EPYC)."]}}